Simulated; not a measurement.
{"formula": "HgBeS2", "space_group": "I-42d", "property": "band gap under pressure", "method": {"name": "r²SCAN, from cells of slightly less and more volume with the shape and atoms relaxed, at 0 K", "program": "dft", "known_error": "In our tests of r²SCAN on nine mostly stiff crystals without moments, the gap's dE/d ln V was on average 1.0 eV from the measured one and its dE/dP 7 meV per GPa, though a soft crystal's error per GPa can be many times that."}, "notes": ["The slopes leave out spin–orbit coupling, which can change them.", "The remaining notes are on the crystal's structure and ground state.", "The gap in r²SCAN is typically 20 to 30% too narrow, by our tests."], "values": {"gap_slope_with_pressure_meV_per_GPa": 35.6, "gap_slope_with_log_volume_eV": -2.71, "least_direct_gap_slope_with_log_volume_eV": -2.71, "hydrostatic_bulk_modulus_GPa": 76.1}, "structure": {"cell": {"a": 5.481, "c": 10.228}, "sites": [["Hg", "4a", 0, 0, 0], ["Be", "4b", 0, 0, 0.5], ["S", "8d", 0.3182, 0.25, 0.125]], "relaxed_in": "r²SCAN", "starting_structure": "a calculated one from the Alexandria database"}, "ground_state": {"method": "r²SCAN", "program": "dft", "energy_above_hull_meV_per_atom": 45, "band_gap_eV": 1.89, "band_gap_with_spin_orbit_eV": 1.88, "magnetic_order": "none"}, "notes_on_the_results": {"notes": ["With 2% less and more volume (steps of 0.02 in ln V), and the shape and atoms relaxed, the pressure changes by +1.59 and −1.46 GPa, which is a bulk modulus of 76.1 GPa. Each 1% of volume changes a by 0.28% and c by 0.44%.", "The r²SCAN gap changes by +54 meV when squeezed and by −54 meV when stretched, so dE/d ln V is −2.71 eV and dE/dP is 35.6 meV per GPa.", "The gap stays direct, so the least direct gap has nearly the same slope."]}, "run_times": {"this_property": ["r²SCAN relaxation in a fixed cell, 5 runs (8 atoms, 245 k-points): from 6 s (1 step) to 10 s (3 steps) on 4 vCPUs (AMD EPYC), summing to 39 s.", "r²SCAN single point with band energies, 3 runs (8 atoms, 75 k-points, bands at 40 k-points): 6 to 10 s each on 4 vCPUs (AMD EPYC), summing to 22 s.", "Together these used 4.1 vCPU-minutes."]}}